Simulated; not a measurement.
{"material": "β-Al₀.₅Ga₁.₅O₃/β-AlIn₀.₅Ga₀.₅O₃ on β-AlIn₀.₅Ga₀.₅O₃(010)", "family": "junctions of β-Ga₂O₃'s alloys", "design": {"substrate": "beta-AlIn0.5Ga0.5O3", "face": "010", "first": "beta-Al0.5Ga1.5O3", "second": "beta-AlIn0.5Ga0.5O3"}, "junction": "β-Al₀.₅Ga₁.₅O₃/β-AlIn₀.₅Ga₀.₅O₃ on β-AlIn₀.₅Ga₀.₅O₃(010)", "structure": "β-gallia", "substrate": "β-AlIn₀.₅Ga₀.₅O₃", "face": "(010)", "method": {"program": "dft", "version": "0.2.0 for most permittivities and relaxations of superlattices", "settings": "PAW at 520 eV. Each layer is relaxed in r²SCAN as a strained bulk crystal. Its band edges are those of a dielectric-dependent hybrid, which is PBE0 with its share of exact exchange set once to the inverse of the layer's electronic permittivity in r²SCAN. r²SCAN adds the shifts from a finer k-mesh and from spin–orbit coupling. The potentials at the atoms of an r²SCAN superlattice line up the two layers, whose middles are held while the interfaces relax, and the barriers are the mean of its two interfaces'."}, "check_against_measurements": {"summary": "The barrier for electrons was compared with 10 measured junctions of β-(Al,Ga)₂O₃ on β-Ga₂O₃ (Bhuiyan et al., 2020, 2021 and 2023; Wakabayashi et al., 2018), each a valence offset from photoemission plus measured gaps, with up to 52% Al, which was rounded to eighths. Its mean error was 0.07 eV in a value and 0.12 eV in a change between two junctions, but nine of the ten come from one laboratory and are uncertain by 0.15 to 0.2 eV, and four are on (100), which isn't offered here since its calculated value depends by up to 0.2 eV on where the alloy's cell is cut. The barrier for holes, on which the type of alignment rests, failed its check, and the face's effect, alloys with In or more Al, other substrates and the gaps are unchecked.", "properties": {"barrier for electrons": {"bar": "met", "least_change_taken_as_resolved": "0.2 eV"}}, "failed": {"barrier for holes": "an error in a change of 0.133 eV, against a bar of 0.06 and 0.125 for predicting no change"}}, "warnings": "An alloy is one small ordered cell, the interfaces are undoped, and the atoms don't vibrate. Whether a layer could be grown, or would relax its strain, separate or take another structure, is untested.", "definitions": "The barrier for electrons is the second layer's conduction edge less the first's, and that for holes is the first's valence edge less the second's. Of the four methods, the last is the result, and the only one that the check against measurements speaks of. The substrate only sets the lattice in the plane. Strain is positive under tension, against a lattice that in an alloy is interpolated linearly between calculated ones.", "barriers_from_the_first_layer_into_the_second_eV": {"r²SCAN": {"electrons": -0.333, "holes": 0.08}, "HSE06": {"electrons": -0.394, "holes": 0.089}, "dielectric-dependent hybrid": {"electrons": -0.366, "holes": 0.173}, "that hybrid with spin–orbit coupling": {"electrons": -0.366, "holes": 0.174}}, "calculated_alignment": "staggered (type II)", "layers": [{"material": "β-Al₀.₅Ga₁.₅O₃", "is_an_ordered_model_of_an_alloy": true, "strains_along_the_cell_vectors_in_the_plane_percent": [1.01, 2.08], "principal_strains_in_the_plane_percent": [0.74, 2.74], "strain_along_the_growth_percent": -1.34, "mean_bonds_A": {"Al–O": 1.952, "Ga–O": 2.003, "Ga–O in tetrahedra": 1.853}, "electronic_permittivity_r2scan": 3.58, "share_of_exact_exchange": 0.279, "orbitals_of_the_edges_r2scan": {"valence": {"O 2p": 0.983, "Ga 4p": 0.006, "Ga 3d": 0.006}, "conduction": {"O 2s": 0.3, "O 2p": 0.047, "Al 3s": 0.075, "Ga 4s": 0.559, "Ga 4p": 0.018}}, "gap_eV": {"r²SCAN": 3.181, "HSE06": 4.306, "dielectric-dependent hybrid": 5.328, "that hybrid with spin–orbit coupling": 5.328}, "structure_before_relaxing_A": {"symbols": ["O", "O", "O", "O", "O", "O", "O", "O", "O", "O", "O", "O", "Al", "Al", "Ga", "Ga", "Ga", "Ga", "Ga", "Ga"], "cell": [[5.819, 0.0, 0.0], [-2.779204, 12.079406, 0.0], [0.0, 0.0, 2.976091]], "positions": [[0.181521, 1.993102, 0.0], [2.795295, 2.089737, 0.0], [0.116998, 5.991385, 0.0], [2.922798, 6.088021, 0.0], [0.244502, 9.989669, 0.0], [2.858275, 10.086304, 0.0], [4.3124, 0.048318, 1.488046], [1.634103, 3.949966, 1.488046], [4.247877, 4.046601, 1.488046], [-1.20808, 8.032805, 1.488046], [1.405693, 8.12944, 1.488046], [-1.272604, 12.031088, 1.488046], [3.046905, 4.106998, 0.0], [-0.007108, 7.972408, 0.0], [1.382493, 1.932705, 1.488046], [1.657303, 10.146701, 1.488046], [4.375977, 1.087147, 0.0], [-1.33618, 10.99226, 0.0], [0.053422, 4.952557, 1.488046], [2.986375, 7.12685, 1.488046]]}, "structure_after_relaxing_A": {"symbols": ["O", "O", "O", "O", "O", "O", "O", "O", "O", "O", "O", "O", "Al", "Al", "Ga", "Ga", "Ga", "Ga", "Ga", "Ga"], "cell": [[5.819, 0.0, 0.0], [-2.779204, 12.079406, 0.0], [0.0, 0.0, 2.966608]], "positions": [[0.183417, 1.996865, 0.0], [2.836239, 2.174118, 0.0], [0.112708, 6.047321, -0.0], [2.927088, 6.032085, 0.0], [0.203557, 9.905288, -0.0], [2.85638, 10.082541, -0.0], [4.305613, 0.026783, 1.483304], [1.660872, 3.984348, 1.483304], [4.209342, 4.117142, 1.483304], [-1.169545, 7.962264, 1.483304], [1.378924, 8.095058, 1.483304], [-1.265817, 12.052623, 1.483304], [3.031471, 4.153746, -0.0], [0.008325, 7.925661, 0.0], [1.423053, 1.950019, 1.483304], [1.616744, 10.129387, 1.483304], [4.386316, 1.10626, 0.0], [-1.34652, 10.973146, -0.0], [0.038849, 4.963796, 1.483304], [3.000947, 7.11561, 1.483304]]}}, {"material": "β-AlIn₀.₅Ga₀.₅O₃", "is_an_ordered_model_of_an_alloy": true, "strains_along_the_cell_vectors_in_the_plane_percent": [0.0, 0.0], "principal_strains_in_the_plane_percent": [0.0, 0.0], "strain_along_the_growth_percent": 0.36, "mean_bonds_A": {"In–O": 2.137, "Al–O": 1.979, "Al–O in tetrahedra": 1.792, "Ga–O in tetrahedra": 1.835}, "electronic_permittivity_r2scan": 3.44, "share_of_exact_exchange": 0.291, "orbitals_of_the_edges_r2scan": {"valence": {"O 2p": 0.969, "Al 3p": 0.018}, "conduction": {"O 2s": 0.265, "O 2p": 0.129, "In 5s": 0.235, "In 5p": 0.021, "Al 3s": 0.104, "Al 3p": 0.01, "Ga 4s": 0.233}}, "gap_eV": {"r²SCAN": 2.928, "HSE06": 4.001, "dielectric-dependent hybrid": 5.134, "that hybrid with spin–orbit coupling": 5.136}, "structure_before_relaxing_A": {"symbols": ["O", "O", "O", "O", "O", "O", "O", "O", "O", "O", "O", "O", "In", "In", "Al", "Al", "Al", "Al", "Ga", "Ga"], "cell": [[5.819, 0.0, 0.0], [-2.779204, 12.079406, 0.0], [0.0, 0.0, 3.068]], "positions": [[0.181521, 1.993102, 0.0], [2.795295, 2.089737, 0.0], [0.116998, 5.991385, 0.0], [2.922798, 6.088021, 0.0], [0.244502, 9.989669, 0.0], [2.858275, 10.086304, 0.0], [4.3124, 0.048318, 1.534], [1.634103, 3.949966, 1.534], [4.247877, 4.046601, 1.534], [-1.20808, 8.032805, 1.534], [1.405693, 8.12944, 1.534], [-1.272604, 12.031088, 1.534], [3.046905, 4.106998, 0.0], [-0.007108, 7.972408, 0.0], [1.382493, 1.932705, 1.534], [1.657303, 10.146701, 1.534], [4.375977, 1.087147, 0.0], [-1.33618, 10.99226, 0.0], [0.053422, 4.952557, 1.534], [2.986375, 7.12685, 1.534]]}, "structure_after_relaxing_A": {"symbols": ["O", "O", "O", "O", "O", "O", "O", "O", "O", "O", "O", "O", "In", "In", "Al", "Al", "Al", "Al", "Ga", "Ga"], "cell": [[5.819, 0.0, 0.0], [-2.779204, 12.079406, 0.0], [0.0, 0.0, 3.079194]], "positions": [[0.170277, 1.745842, 0.0], [2.750818, 1.848181, 0.0], [0.144945, 5.890488, 0.0], [2.894851, 6.188918, -0.0], [0.288978, 10.231225, -0.0], [2.86952, 10.333564, -0.0], [4.333233, 0.110347, 1.539597], [1.476904, 3.695236, 1.539597], [4.344047, 3.929458, 1.539597], [-1.304251, 8.149948, 1.539597], [1.562893, 8.38417, 1.539597], [-1.293437, 11.969059, 1.539597], [2.964664, 4.017843, -0.0], [0.075132, 8.061563, 0.0], [1.314176, 1.727732, 1.539597], [1.72562, 10.351674, 1.539597], [4.361218, 1.000508, -0.0], [-1.321421, 11.078898, 0.0], [0.050534, 4.875117, 1.539597], [2.989263, 7.204289, 1.539597]]}}], "superlattice": {"thicknesses_A": {"β-Al₀.₅Ga₁.₅O₃": 10.4, "β-AlIn₀.₅Ga₀.₅O₃": 10.8}, "atoms_held": [2, 5, 9, 12, 16, 19, 22, 25, 29, 32, 36, 39, 44, 47, 50, 53, 58, 61, 64, 67, 71, 74, 78, 81, 85, 88, 93, 96, 100, 103, 107, 110, 113, 116, 121, 124, 127, 130, 135, 138], "structure_before_relaxing_A": {"symbols": ["O", "O", "O", "O", "O", "O", "O", "O", "O", "O", "O", "O", "O", "O", "O", "O", "O", "O", "O", "O", "O", "O", "O", "O", "O", "O", "O", "O", "O", "O", "O", "O", "O", "O", "O", "O", "O", "O", "O", "O", "O", "O", "Al", "Al", "Al", "Al", "Al", "Al", "Al", "Ga", "Ga", "Ga", "Ga", "Ga", "Ga", "Ga", "Ga", "Ga", "Ga", "Ga", "Ga", "Ga", "Ga", "Ga", "Ga", "Ga", "Ga", "Ga", "Ga", "Ga", "O", "O", "O", "O", "O", "O", "O", "O", "O", "O", "O", "O", "O", "O", "O", "O", "O", "O", "O", "O", "O", "O", "O", "O", "O", "O", "O", "O", "O", "O", "O", "O", "O", "O", "O", "O", "O", "O", "O", "O", "O", "O", "In", "In", "In", "In", "In", "In", "In", "Al", "Al", "Al", "Al", "Al", "Al", "Al", "Al", "Al", "Al", "Al", "Al", "Al", "Al", "Ga", "Ga", "Ga", "Ga", "Ga", "Ga", "Ga"], "cell": [[5.819, 0.0, 0.0], [-2.779204, 12.079406, 0.0], [0.0, 0.0, 21.160307]], "positions": [[0.183417, 1.996865, 0.0], [0.183417, 1.996865, 2.966608], [0.183417, 1.996865, 5.933216], [0.183417, 1.996865, 8.899824], [2.836239, 2.174118, 2.966608], [2.836239, 2.174118, 5.933216], [2.836239, 2.174118, 8.899824], [0.112708, 6.047321, 0.0], [0.112708, 6.047321, 2.966608], [0.112708, 6.047321, 5.933216], [0.112708, 6.047321, 8.899824], [2.927088, 6.032085, 2.966608], [2.927088, 6.032085, 5.933216], [2.927088, 6.032085, 8.899824], [0.203557, 9.905288, 0.0], [0.203557, 9.905288, 2.966608], [0.203557, 9.905288, 5.933216], [0.203557, 9.905288, 8.899824], [2.85638, 10.082541, 2.966608], [2.85638, 10.082541, 5.933216], [2.85638, 10.082541, 8.899824], [4.305613, 0.026783, 1.483304], [4.305613, 0.026783, 4.449912], [4.305613, 0.026783, 7.41652], [1.660872, 3.984348, 1.483304], [1.660872, 3.984348, 4.449912], [1.660872, 3.984348, 7.41652], [1.660872, 3.984348, 10.383128], [4.209342, 4.117142, 1.483304], [4.209342, 4.117142, 4.449912], [4.209342, 4.117142, 7.41652], [-1.169545, 7.962264, 1.483304], [-1.169545, 7.962264, 4.449912], [-1.169545, 7.962264, 7.41652], [-1.169545, 7.962264, 10.383128], [1.378924, 8.095058, 1.483304], [1.378924, 8.095058, 4.449912], [1.378924, 8.095058, 7.41652], [-1.265817, 12.052623, 1.483304], [-1.265817, 12.052623, 4.449912], [-1.265817, 12.052623, 7.41652], [-1.265817, 12.052623, 10.383128], [3.031471, 4.153746, 0.0], [3.031471, 4.153746, 2.966608], [3.031471, 4.153746, 5.933216], [3.031471, 4.153746, 8.899824], [0.008325, 7.925661, 2.966608], [0.008325, 7.925661, 5.933216], [0.008325, 7.925661, 8.899824], [1.423053, 1.950019, 1.483304], [1.423053, 1.950019, 4.449912], [1.423053, 1.950019, 7.41652], [1.616744, 10.129387, 1.483304], [1.616744, 10.129387, 4.449912], [1.616744, 10.129387, 7.41652], [1.616744, 10.129387, 10.383128], [4.386316, 1.10626, 0.0], [4.386316, 1.10626, 2.966608], [4.386316, 1.10626, 5.933216], [4.386316, 1.10626, 8.899824], [-1.34652, 10.973146, 2.966608], [-1.34652, 10.973146, 5.933216], [-1.34652, 10.973146, 8.899824], [0.038849, 4.963796, 1.483304], [0.038849, 4.963796, 4.449912], [0.038849, 4.963796, 7.41652], [3.000947, 7.11561, 1.483304], [3.000947, 7.11561, 4.449912], [3.000947, 7.11561, 7.41652], [3.000947, 7.11561, 10.383128], [0.170277, 1.745842, 11.922725], [0.170277, 1.745842, 15.001919], [0.170277, 1.745842, 18.081113], [2.750818, 1.848181, 11.922725], [2.750818, 1.848181, 15.001919], [2.750818, 1.848181, 18.081113], [2.750818, 1.848181, 0.0], [0.144945, 5.890488, 11.922725], [0.144945, 5.890488, 15.001919], [0.144945, 5.890488, 18.081113], [2.894851, 6.188918, 11.922725], [2.894851, 6.188918, 15.001919], [2.894851, 6.188918, 18.081113], [2.894851, 6.188918, 0.0], [0.288978, 10.231225, 11.922725], [0.288978, 10.231225, 15.001919], [0.288978, 10.231225, 18.081113], [2.86952, 10.333564, 11.922725], [2.86952, 10.333564, 15.001919], [2.86952, 10.333564, 18.081113], [2.86952, 10.333564, 0.0], [4.333233, 0.110347, 10.383128], [4.333233, 0.110347, 13.462322], [4.333233, 0.110347, 16.541516], [4.333233, 0.110347, 19.62071], [1.476904, 3.695236, 13.462322], [1.476904, 3.695236, 16.541516], [1.476904, 3.695236, 19.62071], [4.344047, 3.929458, 10.383128], [4.344047, 3.929458, 13.462322], [4.344047, 3.929458, 16.541516], [4.344047, 3.929458, 19.62071], [-1.304251, 8.149948, 13.462322], [-1.304251, 8.149948, 16.541516], [-1.304251, 8.149948, 19.62071], [1.562893, 8.38417, 10.383128], [1.562893, 8.38417, 13.462322], [1.562893, 8.38417, 16.541516], [1.562893, 8.38417, 19.62071], [-1.293437, 11.969059, 13.462322], [-1.293437, 11.969059, 16.541516], [-1.293437, 11.969059, 19.62071], [2.964664, 4.017843, 11.922725], [2.964664, 4.017843, 15.001919], [2.964664, 4.017843, 18.081113], [0.075132, 8.061563, 11.922725], [0.075132, 8.061563, 15.001919], [0.075132, 8.061563, 18.081113], [0.075132, 8.061563, 0.0], [1.314176, 1.727732, 10.383128], [1.314176, 1.727732, 13.462322], [1.314176, 1.727732, 16.541516], [1.314176, 1.727732, 19.62071], [1.72562, 10.351674, 13.462322], [1.72562, 10.351674, 16.541516], [1.72562, 10.351674, 19.62071], [4.361218, 1.000508, 11.922725], [4.361218, 1.000508, 15.001919], [4.361218, 1.000508, 18.081113], [-1.321421, 11.078898, 11.922725], [-1.321421, 11.078898, 15.001919], [-1.321421, 11.078898, 18.081113], [-1.321421, 11.078898, 0.0], [0.050534, 4.875117, 10.383128], [0.050534, 4.875117, 13.462322], [0.050534, 4.875117, 16.541516], [0.050534, 4.875117, 19.62071], [2.989263, 7.204289, 13.462322], [2.989263, 7.204289, 16.541516], [2.989263, 7.204289, 19.62071]]}, "structure_after_relaxing_A": {"symbols": ["O", "O", "O", "O", "O", "O", "O", "O", "O", "O", "O", "O", "O", "O", "O", "O", "O", "O", "O", "O", "O", "O", "O", "O", "O", "O", "O", "O", "O", "O", "O", "O", "O", "O", "O", "O", "O", "O", "O", "O", "O", "O", "Al", "Al", "Al", "Al", "Al", "Al", "Al", "Ga", "Ga", "Ga", "Ga", "Ga", "Ga", "Ga", "Ga", "Ga", "Ga", "Ga", "Ga", "Ga", "Ga", "Ga", "Ga", "Ga", "Ga", "Ga", "Ga", "Ga", "O", "O", "O", "O", "O", "O", "O", "O", "O", "O", "O", "O", "O", "O", "O", "O", "O", "O", "O", "O", "O", "O", "O", "O", "O", "O", "O", "O", "O", "O", "O", "O", "O", "O", "O", "O", "O", "O", "O", "O", "O", "O", "In", "In", "In", "In", "In", "In", "In", "Al", "Al", "Al", "Al", "Al", "Al", "Al", "Al", "Al", "Al", "Al", "Al", "Al", "Al", "Ga", "Ga", "Ga", "Ga", "Ga", "Ga", "Ga"], "cell": [[5.819, 0.0, 0.0], [-2.779204, 12.079406, 0.0], [0.0, 0.0, 21.160307]], "positions": [[0.219949, 1.889984, -0.123228], [0.195947, 1.98348, 2.936192], [0.183417, 1.996865, 5.933216], [0.23502, 1.892991, 8.987013], [2.828079, 2.154889, 2.967332], [2.836239, 2.174118, 5.933216], [2.812278, 2.116017, 8.931071], [0.10807, 5.891266, -0.037776], [0.111786, 6.033699, 2.945176], [0.112708, 6.047321, 5.933216], [0.133281, 6.071198, 8.903587], [2.895409, 5.984103, 2.991232], [2.927088, 6.032085, 5.933216], [2.90167, 5.989077, 8.900526], [0.256228, 10.168243, -0.094488], [0.2146, 9.928006, 2.962092], [0.203557, 9.905288, 5.933216], [0.216377, 9.951594, 8.891326], [2.853412, 10.154611, 2.953729], [2.85638, 10.082541, 5.933216], [2.852589, 10.16867, 8.934291], [4.315235, 0.079855, 1.449157], [4.305613, 0.026783, 4.449912], [4.313395, 0.052349, 7.435341], [1.646026, 3.929341, 1.471012], [1.660872, 3.984348, 4.449912], [1.652526, 3.967014, 7.41091], [1.572194, 3.827274, 10.280879], [4.176353, 4.07474, 1.508224], [4.209342, 4.117142, 4.449912], [4.215557, 4.103791, 7.383942], [-1.282205, 7.995004, 1.678354], [-1.169545, 7.962264, 4.449912], [-1.176934, 7.95818, 7.381804], [-1.238325, 8.0344, 10.185469], [1.457995, 8.163193, 1.598427], [1.378924, 8.095058, 4.449912], [1.384351, 8.103502, 7.405264], [-1.269268, 12.011974, 1.401083], [-1.265817, 12.052623, 4.449912], [-1.258771, 12.04123, 7.42402], [-1.270056, 12.032117, 10.47929], [2.985714, 4.05946, 0.049904], [3.015466, 4.111287, 2.992074], [3.031471, 4.153746, 5.933216], [3.008943, 4.082034, 8.825388], [0.015482, 7.951144, 3.023054], [0.008325, 7.925661, 5.933216], [0.026351, 7.983076, 8.820816], [1.408335, 1.882828, 1.424452], [1.423053, 1.950019, 4.449912], [1.413399, 1.910143, 7.443954], [1.690793, 10.223663, 1.424484], [1.616744, 10.129387, 4.449912], [1.624196, 10.172598, 7.435112], [1.684609, 10.245751, 10.465708], [4.382311, 1.090265, -0.089592], [4.389302, 1.107844, 2.961547], [4.386316, 1.10626, 5.933216], [4.39215, 1.105944, 8.948212], [-1.325726, 10.992129, 2.939603], [-1.34652, 10.973146, 5.933216], [-1.327755, 11.007828, 8.947167], [0.016304, 4.891057, 1.497498], [0.038849, 4.963796, 4.449912], [0.036862, 4.970957, 7.41928], [2.971286, 7.052266, 1.512612], [3.000947, 7.11561, 4.449912], [2.997832, 7.102949, 7.421318], [2.993793, 7.14679, 10.327686], [0.178426, 1.823501, 11.953268], [0.170277, 1.745842, 15.001919], [0.169685, 1.806602, 18.068992], [2.771804, 1.911617, 11.915837], [2.750818, 1.848181, 15.001919], [2.760623, 1.88001, 18.085884], [2.798013, 2.094204, -0.062285], [0.120071, 5.838611, 11.926713], [0.144945, 5.890488, 15.001919], [0.077197, 5.832418, 18.108339], [2.920699, 6.230959, 11.930113], [2.894851, 6.188918, 15.001919], [2.847651, 6.180295, 18.054776], [2.88746, 6.014713, -0.034032], [0.260479, 10.170834, 11.968888], [0.288978, 10.231225, 15.001919], [0.287381, 10.200082, 18.075503], [2.905958, 10.259669, 12.005564], [2.86952, 10.333564, 15.001919], [2.880903, 10.31564, 18.055113], [2.900343, 10.261159, -0.122227], [4.322058, 0.093301, 10.480579], [4.334027, 0.1035, 13.466404], [4.333233, 0.110347, 16.541516], [4.329583, 0.07088, 19.537935], [1.506328, 3.709368, 13.449163], [1.476904, 3.695236, 16.541516], [1.562203, 3.783092, 19.717866], [4.273447, 4.038514, 10.186271], [4.339336, 3.913025, 13.443595], [4.344047, 3.929458, 16.541516], [4.218709, 3.997996, 19.820617], [-1.295203, 8.144433, 13.445927], [-1.304251, 8.149948, 16.541516], [-1.353879, 8.091126, 19.624193], [1.453387, 8.19689, 10.264263], [1.533167, 8.367793, 13.446745], [1.562893, 8.38417, 16.541516], [1.534387, 8.321269, 19.627093], [-1.28443, 11.997356, 13.477812], [-1.293437, 11.969059, 16.541516], [-1.272138, 12.024155, 19.577361], [3.009771, 4.093673, 11.857188], [2.964664, 4.017843, 15.001919], [2.989616, 4.052684, 18.127453], [0.02601, 7.984322, 11.856336], [0.075132, 8.061563, 15.001919], [0.057526, 8.004155, 18.098681], [-0.003326, 8.000584, 0.032888], [1.39036, 1.834187, 10.466197], [1.328861, 1.767093, 13.486584], [1.314176, 1.727732, 16.541516], [1.381599, 1.814644, 19.56043], [1.706209, 10.321521, 13.493863], [1.72562, 10.351674, 16.541516], [1.704847, 10.293417, 19.554068], [4.378309, 1.048255, 11.968949], [4.361218, 1.000508, 15.001919], [4.373459, 1.025644, 18.053867], [-1.317889, 11.072336, 11.973104], [-1.321421, 11.078898, 15.001919], [-1.313585, 11.066643, 18.069434], [-1.323313, 11.069964, -0.095746], [0.052144, 4.908324, 10.329928], [0.055019, 4.853416, 13.471989], [0.050534, 4.875117, 16.541516], [0.018601, 4.810114, 19.660258], [2.980943, 7.223358, 13.472705], [2.989263, 7.204289, 16.541516], [2.948681, 7.115076, 19.641822]]}}, "run_times": ["r²SCAN relaxation of a strained layer in the DFT code, 2 runs (20 atoms): 27 to 29 s each on 16 vCPUs (AMD EPYC).", "r²SCAN bands and permittivity of a strained layer in the DFT code, 2 runs (20 atoms): 58 to 97 s each on 16 vCPUs (AMD EPYC, Intel Xeon).", "r²SCAN, HSE06, dielectric-dependent hybrid and spin–orbit levels of a strained layer in the DFT code, 2 runs (20 atoms): 65 s each on 16 vCPUs (AMD EPYC).", "r²SCAN relaxation of the superlattice (140 atoms): 112 s on 16 vCPUs (AMD EPYC)."]}